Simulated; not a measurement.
{"material": "ZrO2 with Ce on 6.25% of the cation sites, with the dopants filling adjacent cation planes in turn, normal to the polar phase's b axis, stress-free", "series": ["ZrO2 with 2 Ce on cation sites, in a cell of 32 formula units, stress-free: the dopants' arrangement changes", "ZrO2 with 2 X on cation sites, in a cell of 32 formula units, with the dopants filling adjacent cation planes in turn, normal to the polar phase's b axis, stress-free: the element X changes", "ZrO2 with n Ce on cation sites, in a cell of 32 formula units, with the dopants filling adjacent cation planes in turn, normal to the polar phase's b axis, stress-free: the number n changes"], "method": "Plane-wave PAW DFT in our DFT code, with static nuclei, in a neutral periodic cell of 32 formula units, Zr30Ce2O64. Structures were searched with the learned potential PET-MAD, which also proposed the steps, and relaxed on r²SCAN+rVV10's forces at the k-point (¼, ¼, ¼). Values in r²SCAN, PBEsol and LDA are each relaxed again in that functional, on its own lattice, and HSE06's are single points on the r²SCAN+rVV10 structures. Energies, gaps and charges are taken on four k-points that include Γ, after a search for lower electronic states, which also tries spin in the main method, and in the others if the gap is narrow. A gap is between the last filled and the first empty level there, a defect's included. The smooth cutoff is centred at 570 eV, or 510 eV in HSE06. The cell's edges are free and its angles held. The polar phase's long axis is a, its polar and spacer layers alternate along b, and its polar axis is c. Space groups are those of the pure oxides. The starting state was tested for a plateau by relaxing its atoms further, towards 0.001 eV/Å, and then its cell if they moved, and any fall of over 0.5 meV per formula unit was kept. The reversed states and any minimum on a route weren't tested so. Coordinations are Hoppe's effective ones, with their weighted bond lengths. The dopants' and vacancies' sites aren't searched again in the reversed state, so it can differ in energy. Uniform reversal is a climbing elastic band on which the rows of anions along c are held in step, as is the ions' net shift along a and b. The atoms are otherwise free. A barrier is its top over the starting state. That top wasn't tested for a second unstable direction, so a lower way may lie beside it. The polarisation is half the charge that a reversal moves along c, by Berry phases. Those phases, and the images' and the reversed state's energies, are at (¼, ¼, ¼). The steepest slope is the field along c at which the band's own path would run downhill throughout. Nothing is relaxed in a field, so it only estimates the intrinsic coercive field. Real films switch by nuclei and moving walls, at lower fields. The free path holds no atoms, and its barrier depends on the cell's size. It was searched with PET-MAD, on which its way between the saddles rests. The other methods have only the saddle that is highest in the main one.", "known_errors": ["The checks against measurements give mean differences, for r²SCAN+rVV10 unless another method is named. Our marks were set beforehand. A value's is in brackets, and changes between compositions or stresses have to be within 50% of their size, with 80% going the right way.", "The polarisation by the tetragonal route, against spontaneous ones inferred from Y-doped HfO2 films: 12% off on 3 values (mark 20%). This met our marks.", "That polarisation, against √3 times the remanent one of (111) HfO2 films with Ce, Y or Zr: 2.1 times as large on 5 values (mark 20%); the changes are 46% off; 2 of 2 go the right way. This missed our marks. A remanent value counts only the part of a film that is polar and switches.", "The steepest slope of a uniform reversal's energy against its polarisation, on the route where it's least, against the coercive fields along c of (111) HfO2 films with Ce, Y or Zr: 7.7 times as large on 5 values (mark 50%). This missed our marks. Films switch by nuclei and moving walls.", "Barriers have no measured values. Other dopants weren't checked, nor the effects of vacancies or strain.", "VASP's r²SCAN+rVV10 differs by 4% on 22 barriers (of 74 meV per formula unit on average).", "In undoped crystals, on 24 barriers (of 106 meV per formula unit on average), the differences from the RPA are 5% for r²SCAN+rVV10, 7% for r²SCAN, 5% for PBEsol, 9% for LDA and 12% for HSE06.", "The free path is searched twice, the second time harder, and the lower sound one is kept. ", "Our DFT code warns that the Berry phases' mesh is coarse, but 2×2×4 k-points changed 15 polarisations by 0.3% at most.", "Another quasi-random arrangement of the dopants changed 48 uniform barriers by 11% on average, and 37 meV per formula unit at most."], "starting_state": {"r²SCAN+rVV10": {"a_b_c_A": [5.289, 5.088, 5.108], "volume_per_cation_site_A3": 34.36, "by_element": {"Ce": {"coordination": 6.8, "bond_A": 2.268, "bader_charge_e": 2.42}, "Zr": {"coordination": 6.7, "bond_A": 2.149, "bader_charge_e": 2.69}, "O": {"coordination": 3.4, "bond_A": 2.153, "bader_charge_e": -1.34}}, "mean_anion_shifts_from_fluorite_A": {"tetragonal_along_a": 0.353, "polar_along_c": 0.281, "antipolar_along_c": 0.277}}, "gap_eV": {"r²SCAN+rVV10": 2.4, "HSE06": 4.0}}, "uniform_reversal": {"by the tetragonal structure": {"motion": "The threefold oxygens go back through their fluorite sites, and the same layers end polar.", "barrier_meV_per_formula_unit": {"r²SCAN+rVV10": 34.0, "r²SCAN": 33.1, "PBEsol": 32.3, "HSE06": 32.6}, "polarisation_uC_per_cm2": {"r²SCAN+rVV10": 51.3, "r²SCAN": 49.1, "PBEsol": 51.7, "LDA": 53.5}, "steepest_slope_as_a_field_there_and_back_MV_per_cm": {"r²SCAN+rVV10": [9.3, 9.4], "r²SCAN": [9.0, 9.0], "PBEsol": [9.0, 9.1], "LDA": [9.0, 9.0]}, "reversed_state's_energy_meV_per_formula_unit": {"r²SCAN+rVV10": -0.1, "r²SCAN": -0.1, "PBEsol": -0.1, "LDA": -0.1}, "r²SCAN+rVV10": {"tetragonal_minimum": "yes", "anions'_mean_travel_against_the_cations_A": 0.561, "effective_charge_of_an_anion_over_that_travel_e": -1.96, "images": {"charge_switched_uC_per_cm2": [0.0, 7.1, 13.9, 20.7, 26.6, 38.2, 51.3, 64.6, 75.9, 81.8, 88.7, 95.4, 102.6], "energy_meV_per_formula_unit": [0.0, 6.0, 18.8, 30.4, 34.0, 25.6, 17.7, 25.7, 33.9, 30.4, 18.7, 5.9, -0.1], "largest_force_left_eV_per_A": 0.05}}, "top": {"r²SCAN+rVV10": {"a_b_c_A": [5.261, 5.112, 5.119], "volume_per_cation_site_A3": 34.42, "by_element": {"Ce": {"coordination": 7.3, "bond_A": 2.285, "bader_charge_e": 2.42}, "Zr": {"coordination": 6.3, "bond_A": 2.139, "bader_charge_e": 2.69}, "O": {"coordination": 3.2, "bond_A": 2.146, "bader_charge_e": -1.34}}, "mean_anion_shifts_from_fluorite_A": {"tetragonal_along_a": 0.301, "polar_along_c": 0.126, "antipolar_along_c": 0.094}}, "gap_eV": {"r²SCAN+rVV10": 2.63, "HSE06": 4.18}}}, "with the layers changing roles": {"motion": "The spacer layers turn polar as the polar ones turn into spacers. Halfway is the Pbcn structure, or the tetragonal one where the antipolar shift vanishes.", "barrier_meV_per_formula_unit": {"r²SCAN+rVV10": 34.0, "r²SCAN": 33.2, "PBEsol": 32.3, "HSE06": 32.6}, "polarisation_uC_per_cm2": {"r²SCAN+rVV10": 51.3, "r²SCAN": 49.1, "PBEsol": 51.7, "LDA": 53.5}, "steepest_slope_as_a_field_there_and_back_MV_per_cm": {"r²SCAN+rVV10": [9.2, 9.3], "r²SCAN": [8.8, 9.0], "PBEsol": [9.2, 9.3], "LDA": [8.7, 8.7]}, "reversed_state's_energy_meV_per_formula_unit": {"r²SCAN+rVV10": -0.1, "r²SCAN": -0.1, "PBEsol": -0.2, "LDA": -0.2}, "antipolar_shift_near_halfway_A": {"r²SCAN+rVV10": 0.01, "r²SCAN": 0.0, "PBEsol": 0.0, "LDA": 0.0}, "r²SCAN+rVV10": {"anions'_mean_travel_against_the_cations_A": 0.561, "effective_charge_of_an_anion_over_that_travel_e": -1.96, "images": {"charge_switched_uC_per_cm2": [0.0, 6.0, 11.8, 17.9, 26.7, 31.6, 40.0, 53.1, 62.2, 70.7, 75.6, 84.6, 90.8, 96.6, 102.6], "energy_meV_per_formula_unit": [0.0, 4.4, 14.6, 26.1, 34.0, 32.3, 24.8, 19.4, 25.1, 32.7, 34.0, 26.2, 14.5, 4.2, -0.1], "largest_force_left_eV_per_A": 0.07}}, "top": {"r²SCAN+rVV10": {"a_b_c_A": [5.263, 5.112, 5.119], "volume_per_cation_site_A3": 34.43, "by_element": {"Ce": {"coordination": 7.3, "bond_A": 2.284, "bader_charge_e": 2.42}, "Zr": {"coordination": 6.3, "bond_A": 2.139, "bader_charge_e": 2.69}, "O": {"coordination": 3.2, "bond_A": 2.146, "bader_charge_e": -1.34}}, "mean_anion_shifts_from_fluorite_A": {"tetragonal_along_a": 0.301, "polar_along_c": 0.126, "antipolar_along_c": 0.095}}, "gap_eV": {"r²SCAN+rVV10": 2.63, "HSE06": 4.18}}}, "across the cation planes": {"motion": "The threefold oxygens go on through a plane of cations, by the Pbcm structure. That moves charge the opposite way to the other two routes.", "barrier_meV_per_formula_unit": {"r²SCAN+rVV10": 131.2, "r²SCAN": 144.5, "PBEsol": 137.2, "LDA": 133.8, "HSE06": 165.3}, "polarisation_uC_per_cm2": {"r²SCAN+rVV10": 67.8, "r²SCAN": 69.3, "PBEsol": 67.9, "LDA": 67.9}, "steepest_slope_as_a_field_there_and_back_MV_per_cm": {"r²SCAN+rVV10": [13.4, 13.4], "r²SCAN": [14.3, 14.3], "PBEsol": [14.1, 14.0], "LDA": [14.0, 14.0]}, "reversed_state's_energy_meV_per_formula_unit": {"r²SCAN+rVV10": -0.1, "r²SCAN": -0.1, "PBEsol": -0.1, "LDA": -0.2}, "r²SCAN+rVV10": {"anions'_mean_travel_against_the_cations_A": 0.716, "effective_charge_of_an_anion_over_that_travel_e": -2.03, "images": {"charge_switched_uC_per_cm2": [0.0, 8.6, 19.5, 34.0, 50.6, 67.8, 84.9, 101.5, 116.1, 127.0, 135.6], "energy_meV_per_formula_unit": [0.0, 7.5, 32.1, 73.2, 114.0, 131.0, 114.0, 73.3, 32.0, 7.4, -0.1], "largest_force_left_eV_per_A": 0.04}}, "top": {"r²SCAN+rVV10": {"a_b_c_A": [5.317, 5.039, 4.998], "volume_per_cation_site_A3": 33.48, "by_element": {"Ce": {"coordination": 6.4, "bond_A": 2.258, "bader_charge_e": 2.4}, "Zr": {"coordination": 6.1, "bond_A": 2.127, "bader_charge_e": 2.67}, "O": {"coordination": 3.0, "bond_A": 2.12, "bader_charge_e": -1.33}}, "mean_anion_shifts_from_fluorite_A": {"tetragonal_along_a": 0.373, "polar_along_c": 0.625, "antipolar_along_c": 0.625}}, "gap_eV": {"r²SCAN+rVV10": 2.49, "HSE06": 4.07}}}}, "easiest_uniform_route": {"r²SCAN+rVV10": "by the tetragonal structure or with the layers changing roles (within 2 meV)", "r²SCAN": "by the tetragonal structure or with the layers changing roles (within 2 meV)", "PBEsol": "by the tetragonal structure or with the layers changing roles (within 2 meV)", "HSE06": "by the tetragonal structure or with the layers changing roles (within 2 meV)"}, "lowest_free_path_found": {"search": "PET-MAD relaxed 14 paths, towards 3 reversed states. The one that was kept, by its r²SCAN+rVV10 top, began as the route by the tetragonal structure, taken as a moving front. It has 2 high summits in PET-MAD, of which r²SCAN+rVV10 refined 2.", "barrier_meV_per_formula_unit": {"r²SCAN+rVV10": 31.6, "r²SCAN": 31.4, "PBEsol": 29.5, "LDA": 24.1, "HSE06": 30.9}, "note": "Its rows of oxygen are in step at its top, as at a saddle of uniform reversal, though a single atom can lead the motion there. That top is lower than the bands above found.", "r²SCAN+rVV10": {"barrier_eV_per_cell": 1.01, "rows_of_oxygen_at_the_top": {"under a fifth of the way": 0, "on their way": 8, "over four fifths of the way": 0}}, "top": {"r²SCAN+rVV10": {"a_b_c_A": [5.259, 5.11, 5.119], "volume_per_cation_site_A3": 34.39, "by_element": {"Ce": {"coordination": 7.5, "bond_A": 2.293, "bader_charge_e": 2.42}, "Zr": {"coordination": 6.4, "bond_A": 2.14, "bader_charge_e": 2.69}, "O": {"coordination": 3.2, "bond_A": 2.149, "bader_charge_e": -1.34}}, "mean_anion_shifts_from_fluorite_A": {"tetragonal_along_a": 0.299, "polar_along_c": 0.123, "antipolar_along_c": 0.091}}, "gap_eV": {"r²SCAN+rVV10": 2.6, "HSE06": 4.11}}}, "changes": {"from": "ZrO2 with Ce on 6.25% of the cation sites, stress-free", "the barrier to uniform reversal by the tetragonal structure, in meV per formula unit": {"r²SCAN+rVV10": 0.9, "r²SCAN": 0.6, "PBEsol": 0.8, "HSE06": 0.4, "methods_agree_on_the_sign": "too close to tell"}, "the barrier to uniform reversal with the layers changing roles, in meV per formula unit": {"r²SCAN+rVV10": 1.9, "r²SCAN": 1.6, "PBEsol": 1.7, "HSE06": 1.1, "methods_agree_on_the_sign": "too close to tell"}, "the barrier to uniform reversal across the cation planes, in meV per formula unit": {"r²SCAN+rVV10": 2.0, "r²SCAN": 2.4, "PBEsol": 2.6, "LDA": 2.3, "HSE06": 2.5, "methods_agree_on_the_sign": "too close to tell"}, "the barrier on the lowest free path found, in meV per formula unit": {"r²SCAN+rVV10": 0.3, "r²SCAN": 0.6, "PBEsol": -0.3, "LDA": -1.7, "HSE06": 0.3, "methods_agree_on_the_sign": "too close to tell", "note": "The two paths lead to different reversed states, by different routes, which the methods can rank differently. The two paths differ in kind, as only one has its rows in step at its top."}, "the polarisation that reverses by the tetragonal structure, in μC/cm²": {"r²SCAN+rVV10": 0.3, "r²SCAN": 0.2, "PBEsol": 0.2, "LDA": 0.3, "methods_agree_on_the_sign": "too close to tell"}, "the polarisation that reverses across the cation planes, in μC/cm²": {"r²SCAN+rVV10": -0.4, "r²SCAN": -0.4, "PBEsol": -0.3, "LDA": -0.4, "methods_agree_on_the_sign": "too close to tell"}}, "r²SCAN+rVV10_structure_at_the_top_by_the_tetragonal_structure": {"cell_A": [[10.522, 0.0, 0.0], [0.0, 10.225, 0.0], [0.0, 0.0, 10.238]], "fractional_positions": {"Ce": "0.0037 0.0004 0.0153; 0.0037 0.0004 0.5153", "Zr": "0.9944 0.2513 0.2632; 0.9944 0.2513 0.7632; 0.0066 0.5033 0.0109; 0.0066 0.5033 0.5109; 0.9942 0.7423 0.2602; 0.9942 0.7423 0.7602; 0.2474 0.0031 0.2607; 0.2474 0.0031 0.7607; 0.2576 0.2465 0.0080; 0.2576 0.2465 0.5080; 0.2442 0.5022 0.2598; 0.2442 0.5022 0.7598; 0.2605 0.7452 0.0110; 0.2605 0.7452 0.5110; 0.5077 0.0035 0.0092; 0.5077 0.0035 0.5092; 0.4929 0.2471 0.2587; 0.4929 0.2471 0.7587; 0.5073 0.5039 0.0081; 0.5073 0.5039 0.5081; 0.4943 0.7480 0.2580; 0.4943 0.7480 0.7580; 0.7417 0.0059 0.2593; 0.7417 0.0059 0.7593; 0.7550 0.2508 0.0117; 0.7550 0.2508 0.5117; 0.7422 0.5051 0.2590; 0.7422 0.5051 0.7590; 0.7566 0.7477 0.0081; 0.7566 0.7477 0.5081", "O": "0.1490 0.1332 0.1380; 0.1108 0.1392 0.3827; 0.1490 0.1332 0.6380; 0.1108 0.1392 0.8827; 0.0871 0.3900 0.1584; 0.1631 0.3917 0.4090; 0.0871 0.3900 0.6584; 0.1631 0.3917 0.9090; 0.1483 0.6298 0.1358; 0.1033 0.6325 0.3873; 0.1483 0.6298 0.6358; 0.1033 0.6325 0.8873; 0.0973 0.8826 0.1682; 0.1683 0.8873 0.4099; 0.0973 0.8826 0.6682; 0.1683 0.8873 0.9099; 0.3968 0.1157 0.1402; 0.3563 0.1153 0.3909; 0.3968 0.1157 0.6402; 0.3563 0.1153 0.8909; 0.3366 0.3600 0.1569; 0.4126 0.3609 0.4062; 0.3366 0.3600 0.6569; 0.4126 0.3609 0.9062; 0.3979 0.6162 0.1382; 0.3546 0.6159 0.3881; 0.3979 0.6162 0.6382; 0.3546 0.6159 0.8881; 0.3428 0.8617 0.1542; 0.4148 0.8609 0.4047; 0.3428 0.8617 0.6542; 0.4148 0.8609 0.9047; 0.6441 0.1338 0.1362; 0.6026 0.1345 0.3866; 0.6441 0.1338 0.6362; 0.6026 0.1345 0.8866; 0.5871 0.3890 0.1558; 0.6621 0.3917 0.4065; 0.5871 0.3890 0.6558; 0.6621 0.3917 0.9065; 0.6467 0.6342 0.1380; 0.6038 0.6360 0.3886; 0.6467 0.6342 0.6380; 0.6038 0.6360 0.8886; 0.5907 0.8894 0.1573; 0.6628 0.8924 0.4082; 0.5907 0.8894 0.6573; 0.6628 0.8924 0.9082; 0.8892 0.1281 0.1454; 0.8495 0.1204 0.3894; 0.8892 0.1281 0.6454; 0.8495 0.1204 0.8894; 0.8382 0.3699 0.1532; 0.9132 0.3605 0.4080; 0.8382 0.3699 0.6532; 0.9132 0.3605 0.9080; 0.8963 0.6214 0.1369; 0.8529 0.6122 0.3897; 0.8963 0.6214 0.6369; 0.8529 0.6122 0.8897; 0.8417 0.8689 0.1502; 0.9052 0.8533 0.3989; 0.8417 0.8689 0.6502; 0.9052 0.8533 0.8989"}}, "run_times": ["tighter r²SCAN+rVV10 relaxations of the phases in our DFT code, 4 runs (96 atoms): 50 to 224 s each on 8 vCPUs (AMD EPYC, Intel Xeon).", "one route's r²SCAN+rVV10 relaxations and elastic bands in our DFT code, with starts and steps from PET-MAD, 3 runs (96 atoms): 844 to 4,584 s each on 8 vCPUs (Intel Xeon).", "a search for paths with PET-MAD, and its r²SCAN+rVV10 saddles in our DFT code, 2 runs (96 atoms): 1,066 to 1,121 s each on 16 vCPUs (Intel Xeon).", "r²SCAN+rVV10 single points in our DFT code, with a search for lower electronic states and Bader charges (96 atoms): 1,669 s on 8 vCPUs (Intel Xeon).", "the phases, bands and saddle relaxed again in r²SCAN, in our DFT code, with steps from PET-MAD (96 atoms): 2,507 s on 8 vCPUs (Intel Xeon).", "tighter r²SCAN relaxations of the phases in our DFT code (96 atoms): 147 s on 8 vCPUs (AMD EPYC).", "r²SCAN single points in our DFT code, with a search for lower electronic states (96 atoms): 621 s on 8 vCPUs (Intel Xeon).", "the phases, bands and saddle relaxed again in PBEsol, in our DFT code, with steps from PET-MAD (96 atoms): 1,076 s on 8 vCPUs (Intel Xeon).", "tighter PBEsol relaxations of the phases in our DFT code (96 atoms): 123 s on 8 vCPUs (AMD EPYC).", "PBEsol single points in our DFT code, with a search for lower electronic states (96 atoms): 424 s on 8 vCPUs (Intel Xeon).", "the phases, bands and saddle relaxed again in LDA, in our DFT code, with steps from PET-MAD (96 atoms): 1,569 s on 8 vCPUs (Intel Xeon).", "tighter LDA relaxations of the phases in our DFT code (96 atoms): 114 s on 8 vCPUs (Intel Xeon).", "LDA single points in our DFT code, with a search for lower electronic states (96 atoms): 527 s on 8 vCPUs (Intel Xeon).", "HSE06 single points in our DFT code, with a search for lower electronic states (96 atoms): 5,047 s on 16 vCPUs (Intel Xeon).", "r²SCAN+rVV10 single points in our DFT code, with a search for lower electronic states and Berry phases (96 atoms): 2,901 s on 8 vCPUs (Intel Xeon).", "r²SCAN single points in our DFT code, with a search for lower electronic states and Berry phases (96 atoms): 2,434 s on 8 vCPUs (Intel Xeon).", "PBEsol single points in our DFT code, with a search for lower electronic states and Berry phases (96 atoms): 1,308 s on 8 vCPUs (Intel Xeon).", "LDA single points in our DFT code, with a search for lower electronic states and Berry phases (96 atoms): 2,391 s on 8 vCPUs (Intel Xeon)."]}